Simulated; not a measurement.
{"fragment": "CH3CH(CH2)NC(CH3)NCH(CH3)CH3", "formula": "C8H16N2", "face": "CoAl(110)", "about": "Part of a network of reactions for the thermal atomic layer deposition of CoAl on itself. The slab was cut from the crystal at rev-vdW-DF2's lattice (a = 2.839 Å), and is 6.2 Å thick, with its lowest 50% of atoms held and Al and Co outermost. It's the face that NiAl and RhAl have lowest in rev-vdW-DF2, and its surface energy is 5% above that of CoAl's own lowest, (210), at the middle of the film's range of chemical potentials. In rev-vdW-DF2's tests of this slab with Cl, CO and an adatom, a finer k-mesh than the energies' moved an energy of adsorption by up to 0.02 eV (0.8%), a wider cell (where the site was the same) by 0.006 eV (0.3%), and more held layers by 0.04 eV (1.9%), where the percentages are of those energies' mean size. The clean slab has no moment in rev-vdW-DF2, but r²SCAN+rVV10 has a magnetic state that is 41 meV an atom lower, which isn't used.", "method": "Plane-wave PAW DFT. rev-vdW-DF2 made the structures and vibrations, from starts that learned potentials proposed, and r²SCAN+rVV10, optB88-vdW and RPBE are single points on those structures. optB88-vdW is close kin to rev-vdW-DF2, so their agreement shows little, and RPBE has no dispersion, so it binds large fragments too weakly. A star marks what is adsorbed. Each fragment is alone in its cell on a clean face, where a film that grows is crowded and rough. Energies are electronic, with no zero-point energy unless they say so. The slab is Al56Co56, with its lowest 56 atoms held, in a cell of 1.60 nm² by 25 Å, with a dipole correction. Its k-mesh is 2×2 shifted for structures and 2×2 shifted for energies, which are extrapolated from a Gaussian smearing of 0.2 eV. Each energy had a search for lower electronic states. rev-vdW-DF2's also tested for a magnet, and the other methods have spin only where it found one. Free molecules and solids were relaxed in rev-vdW-DF2 too, in cells and meshes of their own, and each method has one cutoff for them and the slab. Atoms count as bonded within 1.22 times the sum of their covalent radii plus 0.1 Å, and hollows of different stacking aren't told apart. Wavenumbers are with the slab held still, so by the reduced mass the stretch of a bond to one of its atoms is too low, by up to about half where that atom is much the lighter.", "search": "The learned potential PET-MAD relaxed 112 starts, which were made by docking it at random sites. It then tried 96 changes to the lowest. Another learned potential relaxed 144 more starts. DFT relaxed 4 of the proposed structures.", "known_errors": ["Against 9 binding energies of H, O and small molecules on Ru, Rh and Ir, derived from measurements, the mean absolute error was 0.33 eV (29% of the mean size) in rev-vdW-DF2, 0.49 (43%) in r²SCAN+rVV10, 0.33 (29%) in optB88-vdW and 0.29 (25%) in RPBE. In rev-vdW-DF2, all of them were too strong. RPBE's error is mostly that of NH₃ and two alkanes, which it binds too weakly or not at all. In rev-vdW-DF2, 7 differences between them of over 0.2 eV (0.61 on average) were 25% off, and 100% had the right sign. So rev-vdW-DF2 missed our pass mark (0.2 eV and 25%, with differences under 50% off and 85% right in sign). Trends between faces are barely tested. No measured case had a halogen, a precursor or a large ligand, or was on Mo or a compound.", "A random 75 early fragments were searched again, about three times as hard and from another seed. In rev-vdW-DF2 that found a state over 0.1 eV lower (3% of a mean formation energy) in 6 of them, by at most 0.8 eV. The larger ones among them had had about 50 to 65 starts on PET-MAD, where later ones have 112."], "first_starts_that_became_something_else_on_PET-MAD": {"CH3CH(CH3)NC(CH3)NC(CH2)CH3* + H*": 8, "CH3CH(CH3)NC(CH3)N* + CH3CHCH2*": 3, "cyclo[C(CH3)N(CH(CH3)2)CH2CH(CH3)N]*": 2, "CH3CH(CH)NC(CH3)NCH(CH3)CH3* + H*": 1, "others": 1}, "formation_energy_eV": {"reaction": "8 CH4(g) + 2 NH3(g) → CH3CH(CH2)NC(CH3)NCH(CH3)CH3* + 11 H2(g)", "rev-vdW-DF2": 5.14, "r²SCAN+rVV10": 5.73, "optB88-vdW": 5.1, "RPBE": 9.02, "range": "3.92 eV, 63% of their mean size (0.63 eV without RPBE)", "signs": "agree"}, "in_rev-vdW-DF2": {"bonded": "C to 1 Al and 1 Co; H to 1 Co; N to 1 Al and 1 Co (×2); C to 1 Co", "bonds_to_the_slab_Å": {"C1–Co(s)": [2.1], "C1–Al(s)": [2.14], "H3–Co(s)": [1.81], "N10–Al(s)": [2.0], "N10–Co(s)": [2.01], "C11–Co(s)": [2.02], "N16–Al(s)": [1.98], "N16–Co(s)": [2.02]}, "own_bonds_Å": {"C1–H3": 1.15, "C1–C4": 1.55, "C4–C6": 1.53, "C4–N10": 1.5, "N10–C11": 1.4, "C11–C12": 1.51, "C11–N16": 1.45, "N16–C17": 1.51, "C17–C19": 1.53, "C17–C23": 1.52}, "bader_charge_e": -1.82, "bader_charges_e": {"C1": -0.61, "C4": 0.3, "C6": 0.03, "N10": -1.26, "C11": 0.56, "C12": 0.02, "N16": -1.24, "C17": 0.31, "C19": 0.01, "C23": 0.02}, "work_function_eV": {"clean": 5.01, "with_it": 4.14}, "d_band_centre_of_the_bonded_atoms_when_clean_eV": -0.72, "largest_move_of_a_slab_atom_Å": 0.19, "wavenumbers_cm-1": "66 80 91 106 158 191 209 215 229 233 251 268 279 286 318 346 363 396 433 449 465 519 534 583 615 649 768 799 847 885 893 921 927 955 971 1006 1014 1059 1092 1105 1112 1143 1154 1158 1238 1270 1276 1280 1329 1333 1342 1348 1354 1365 1418 1423 1428 1433 1435 1446 1447 1456 2489 2845 2893 2920 2925 2932 2940 2943 2994 2995 3005 3014 3015 3020 3027 3029", "poses_and_their_eV_above_it_on_the_structures_mesh": [["C to 1 Al and 1 Co; H to 1 Co; N to 1 Al and 1 Co (×2); C to 1 Co", 0.0], ["C to 1 Al and 1 Co; H to 1 Co; N to 1 Al and 1 Co (×2); C to 1 Co", 0.07], ["C to 1 Co (×2); N to 1 Al and 1 Co (×2)", 0.22], ["C to 1 Al and 1 Co; H to 1 Co; N to 1 Al and 1 Co; N to 1 Co", 0.32]], "structure_Å": "C1 0.00 0.00 1.54; H2 0.47 0.86 2.06; H3 -1.12 0.20 1.67; C4 0.33 -1.29 2.33; H5 1.41 -1.28 2.54; C6 -0.46 -1.31 3.64; H7 -1.54 -1.38 3.43; H8 -0.17 -2.16 4.28; H9 -0.26 -0.39 4.20; N10 -0.01 -2.50 1.52; C11 0.61 -3.73 1.78; C12 1.69 -3.81 2.84; H13 2.25 -4.75 2.74; H14 2.40 -2.98 2.75; H15 1.26 -3.79 3.86; N16 -0.13 -4.95 1.51; C17 -0.75 -5.70 2.66; H18 -1.41 -6.43 2.16; C19 0.23 -6.52 3.50; H20 0.81 -5.92 4.21; H21 -0.34 -7.26 4.09; H22 0.93 -7.08 2.86; C23 -1.66 -4.82 3.51; H24 -1.08 -4.12 4.13; H25 -2.35 -4.25 2.88; H26 -2.25 -5.45 4.20; Al(s) 1.09 -0.68 -0.17; Co(s) -1.26 0.19 -0.14; Al(s) -1.36 -2.32 0.05; Co(s) 1.02 -3.11 -0.10; Al(s) 1.03 -5.70 0.10; Co(s) -1.28 -4.77 -0.15"}, "run_times": ["a search for a fragment's poses with the learned potential PET-MAD (138 atoms): 1,119 s on 16 vCPUs (AMD EPYC).", "relaxations with a learned potential, and not DFT (138 atoms): 19 s on one shared H100.", "rev-vdW-DF2 relaxation of a slab, 5 runs (112 to 138 atoms): 90 to 443 s each on 16 vCPUs (AMD EPYC, Intel Xeon).", "rev-vdW-DF2 single point on a slab, with a search for lower electronic states, 3 runs (112 to 138 atoms): 39 to 2,749 s each on 16 vCPUs (AMD EPYC, Intel Xeon).", "r²SCAN+rVV10 single point on a slab, with a search for lower electronic states, 2 runs (112 to 138 atoms): 184 to 229 s each on 16 vCPUs (AMD EPYC).", "optB88-vdW single point on a slab, with a search for lower electronic states, 2 runs (112 to 138 atoms): 59 to 63 s each on 16 vCPUs (AMD EPYC, Intel Xeon).", "RPBE single point on a slab, with a search for lower electronic states, 2 runs (112 to 138 atoms): 37 to 50 s each on 16 vCPUs (AMD EPYC).", "rev-vdW-DF2 force constants of an adsorbate by finite differences in the DFT code, 5 runs (138 atoms): 778 to 1,451 s each on 16 vCPUs (AMD EPYC, Intel Xeon)."]}